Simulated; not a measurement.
{"formula": "Ca4Nb2O9", "space_group": "P2_1/c", "property": "phonon spectrum", "method": {"name": "harmonic phonons by finite displacements in r²SCAN", "program": "The DFT code for the forces and phonopy 4.13 for the interpolation, with our own scripts for the force constants and sums", "known_error": "In our tests of r²SCAN on insulators without moments, the highest optical frequency at Γ, without any longitudinal shift, was typically 1.3% from the measured one (91 crystals) and the entropy at 298 K 1.2% (62), with nine in ten within about 6 and 4%, but one soft polar mode was 30% too low."}, "notes": ["The force constants are from frozen waves at 8 distinct wavevectors, on a superlattice that is at least 11 Å across.", "The LO–TO splitting is from Born charges and ε∞ found by perturbation theory with r²SCAN.", "The optical frequencies at Γ are without the shift of the longitudinal modes.", "The sums over the modes are given whether or not the crystal survives to each temperature, and leave out anharmonicity and thermal expansion.", "An instability between the calculated wavevectors could be missed, as could a weak one to a uniform strain.", "The Debye temperature is that of a Debye spectrum with the same mean frequency, and can lie far from the usual one, which rests on the sound waves.", "The dispersion's lines are in the reciprocal axes of the conventional cell, and run from Γ up to the wave that doubles the primitive cell. A point with * is interpolated, which is least sure for the lowest branches, and can make a real mode imaginary. At ζ = 0 the longitudinal modes have their shift for that direction. Only the lowest and the highest modes are listed, and … stands for the rest.", "Wavevectors q are in the reciprocal axes of the conventional cell.", "The remaining notes are on the crystal's structure and ground state.", "In a wide-gap oxide of Ti, V, Nb, Ta, Mo or W, the gap in r²SCAN is typically 0 to 15% below the measured edge of absorption, by our tests."], "values": {"has_imaginary_modes": false, "highest_frequency_cm-1": 801, "optical_frequencies_at_gamma_cm-1": [76, 81, 82, 86, 87, 87, 93, 95, 103, 106, 111, 113, 115, 124, 128, 128, 129, 132, 137, 138, 140, 141, 145, 147, 147, 148, 151, 154, 155, 161, 163, 167, 168, 171, 177, 178, 178, 178, 183, 187, 189, 191, 194, 196, 196, 198, 199, 200, 206, 206, 209, 209, 212, 215, 215, 218, 221, 224, 226, 230, 231, 232, 235, 236, 237, 240, 242, 245, 253, 256, 259, 261, 262, 265, 268, 269, 271, 274, 281, 283, 286, 286, 289, 291, 293, 294, 294, 298, 299, 305, 305, 306, 313, 315, 322, 323, 327, 328, 328, 328, 332, 334, 335, 345, 347, 350, 354, 361, 362, 366, 371, 371, 376, 383, 386, 390, 396, 397, 401, 401, 410, 411, 413, 416, 425, 426, 434, 440, 445, 445, 446, 448, 454, 461, 462, 463, 463, 467, 472, 472, 475, 483, 485, 486, 487, 497, 498, 507, 516, 517, 520, 535, 590, 594, 595, 596, 601, 601, 606, 608, 618, 619, 622, 622, 642, 650, 704, 714, 735, 776, 778, 778, 779, 782, 790, 794, 796], "highest_longitudinal_frequency_at_gamma_cm-1": 801, "frequencies_at_zone_boundary_cm-1": {"q = (0, 0, 1/2)": [45, 45, 49, 49, 81, 81, 93, 93, 99, 99, 100, 100, 106, 106, 116, 116, 119, 119, 126, 126, 132, 132, 134, 134, 140, 140, 145, 145, 151, 151, 161, 161, 162, 162, 166, 166, 173, 173, 179, 179, 182, 182, 185, 185, 192, 192, 198, 198, 201, 201, 205, 205, 208, 208, 210, 210, 218, 218, 222, 222, 224, 224, 228, 228, 236, 236, 240, 240, 244, 244, 247, 247, 259, 259, 267, 267, 270, 270, 273, 273, 277, 277, 281, 281, 283, 283, 291, 291, 298, 298, 302, 302, 305, 305, 312, 312, 315, 315, 324, 324, 331, 331, 333, 333, 338, 338, 345, 345, 355, 355, 361, 361, 370, 370, 383, 383, 387, 387, 395, 395, 402, 402, 410, 410, 413, 413, 424, 424, 433, 433, 444, 444, 446, 446, 452, 452, 459, 459, 466, 466, 471, 471, 473, 473, 483, 483, 487, 487, 497, 497, 514, 514, 519, 519, 592, 592, 596, 596, 600, 600, 608, 608, 617, 617, 622, 622, 645, 645, 708, 708, 724, 724, 778, 778, 779, 779, 791, 791, 799, 799], "q = (1/2, 0, 1/2)": [62, 62, 66, 66, 81, 81, 93, 93, 100, 100, 106, 106, 114, 114, 115, 115, 117, 117, 126, 126, 131, 131, 140, 140, 142, 142, 148, 148, 153, 153, 155, 155, 164, 164, 173, 173, 176, 176, 178, 178, 181, 181, 185, 185, 191, 191, 194, 194, 199, 199, 206, 206, 206, 206, 208, 208, 216, 216, 224, 224, 225, 225, 229, 229, 234, 234, 240, 240, 243, 243, 245, 245, 256, 256, 262, 262, 268, 268, 271, 271, 277, 277, 279, 279, 297, 297, 299, 299, 302, 302, 304, 304, 310, 310, 313, 313, 324, 324, 327, 327, 329, 329, 337, 337, 346, 346, 347, 347, 356, 356, 356, 356, 365, 365, 378, 378, 382, 382, 390, 390, 397, 397, 411, 411, 424, 424, 427, 427, 428, 428, 443, 443, 450, 450, 453, 453, 460, 460, 466, 466, 467, 467, 474, 474, 486, 486, 495, 495, 507, 507, 515, 515, 520, 520, 547, 547, 598, 598, 604, 604, 608, 608, 616, 616, 627, 627, 634, 634, 713, 713, 748, 748, 776, 776, 780, 780, 787, 787, 792, 792], "q = (1/2, 0, 0)": [67, 72, 72, 77, 78, 79, 80, 81, 99, 99, 101, 102, 105, 114, 120, 124, 125, 126, 130, 130, 131, 131, 132, 138, 138, 143, 144, 147, 150, 152, 154, 156, 164, 165, 165, 166, 173, 177, 179, 180, 181, 183, 186, 188, 189, 193, 195, 195, 197, 197, 198, 201, 203, 207, 210, 211, 212, 218, 222, 227, 227, 232, 232, 235, 236, 238, 241, 243, 245, 245, 249, 250, 251, 259, 259, 259, 263, 264, 269, 272, 275, 278, 281, 282, 289, 290, 290, 298, 300, 304, 306, 306, 308, 309, 317, 318, 319, 320, 327, 328, 332, 334, 337, 338, 340, 347, 348, 348, 353, 353, 356, 361, 362, 369, 376, 377, 382, 384, 386, 392, 403, 404, 408, 409, 418, 424, 426, 427, 429, 429, 440, 445, 453, 455, 456, 457, 457, 460, 460, 463, 466, 469, 474, 474, 487, 487, 491, 493, 498, 502, 514, 518, 530, 534, 541, 548, 598, 599, 602, 603, 608, 612, 614, 617, 627, 628, 630, 634, 720, 722, 733, 735, 776, 777, 782, 783, 787, 789, 790, 794], "q = (1/2, 1/2, 1/2)": [71, 71, 85, 85, 92, 92, 99, 99, 103, 103, 107, 107, 109, 109, 114, 114, 115, 115, 123, 123, 129, 129, 132, 132, 138, 138, 140, 140, 149, 149, 151, 151, 156, 156, 159, 159, 169, 169, 178, 178, 182, 182, 184, 184, 191, 191, 194, 194, 198, 198, 204, 204, 210, 210, 212, 212, 215, 215, 222, 222, 225, 225, 229, 229, 233, 233, 234, 234, 240, 240, 246, 246, 249, 249, 256, 256, 266, 266, 270, 270, 273, 273, 275, 275, 281, 281, 284, 284, 295, 295, 305, 305, 306, 306, 313, 313, 322, 322, 330, 330, 338, 338, 345, 345, 352, 352, 356, 356, 362, 362, 374, 374, 375, 375, 382, 382, 384, 384, 389, 389, 393, 393, 401, 401, 406, 406, 417, 417, 420, 420, 427, 427, 452, 452, 458, 458, 465, 465, 471, 471, 480, 480, 486, 486, 486, 486, 490, 490, 502, 502, 515, 515, 526, 526, 538, 538, 604, 604, 607, 607, 608, 608, 612, 612, 634, 634, 647, 647, 714, 714, 739, 739, 777, 777, 778, 778, 780, 780, 782, 782], "q = (1/2, 1/2, 0)": [74, 74, 87, 87, 91, 91, 100, 100, 104, 104, 105, 105, 108, 108, 113, 113, 117, 117, 122, 122, 129, 129, 132, 132, 141, 141, 142, 142, 144, 144, 151, 151, 156, 156, 160, 160, 170, 170, 173, 173, 180, 180, 187, 187, 188, 188, 193, 193, 201, 201, 204, 204, 207, 207, 212, 212, 216, 216, 217, 217, 228, 228, 230, 230, 230, 230, 238, 238, 244, 244, 247, 247, 256, 256, 258, 258, 260, 260, 267, 267, 270, 270, 275, 275, 281, 281, 291, 291, 298, 298, 299, 299, 310, 310, 319, 319, 323, 323, 325, 325, 333, 333, 336, 336, 355, 355, 358, 358, 366, 366, 371, 371, 377, 377, 382, 382, 385, 385, 387, 387, 396, 396, 402, 402, 406, 406, 416, 416, 420, 420, 427, 427, 453, 453, 459, 459, 465, 465, 472, 472, 482, 482, 484, 484, 488, 488, 489, 489, 501, 501, 511, 511, 529, 529, 539, 539, 604, 604, 607, 607, 609, 609, 612, 612, 636, 636, 645, 645, 719, 719, 735, 735, 778, 778, 779, 779, 781, 781, 782, 782], "q = (0, 1/2, 0)": [80, 80, 84, 84, 89, 89, 97, 97, 103, 103, 106, 106, 113, 113, 118, 118, 122, 122, 123, 123, 127, 127, 131, 131, 139, 139, 145, 145, 148, 148, 149, 149, 153, 153, 160, 160, 169, 169, 175, 175, 181, 181, 185, 185, 186, 186, 194, 194, 195, 195, 204, 204, 206, 206, 209, 209, 215, 215, 220, 220, 227, 227, 230, 230, 235, 235, 238, 238, 245, 245, 252, 252, 254, 254, 258, 258, 262, 262, 266, 266, 274, 274, 281, 281, 285, 285, 290, 290, 298, 298, 303, 303, 306, 306, 316, 316, 326, 326, 330, 330, 338, 338, 339, 339, 351, 351, 356, 356, 359, 359, 361, 361, 375, 375, 385, 385, 386, 386, 389, 389, 392, 392, 404, 404, 409, 409, 415, 415, 419, 419, 426, 426, 454, 454, 458, 458, 469, 469, 472, 472, 480, 480, 484, 484, 486, 486, 491, 491, 503, 503, 516, 516, 521, 521, 529, 529, 605, 605, 608, 608, 621, 621, 622, 622, 628, 628, 643, 643, 715, 715, 738, 738, 778, 778, 778, 778, 780, 780, 781, 781], "q = (0, 1/2, 1/2)": [81, 81, 83, 83, 93, 93, 96, 96, 103, 103, 106, 106, 115, 115, 115, 115, 119, 119, 126, 126, 132, 132, 135, 135, 141, 141, 142, 142, 145, 145, 146, 146, 154, 154, 157, 157, 167, 167, 176, 176, 181, 181, 183, 183, 191, 191, 192, 192, 196, 196, 196, 196, 204, 204, 213, 213, 214, 214, 219, 219, 227, 227, 233, 233, 241, 241, 243, 243, 244, 244, 249, 249, 254, 254, 255, 255, 262, 262, 263, 263, 273, 273, 280, 280, 289, 289, 291, 291, 298, 298, 302, 302, 308, 308, 317, 317, 325, 325, 327, 327, 333, 333, 342, 342, 356, 356, 356, 356, 360, 360, 361, 361, 376, 376, 380, 380, 385, 385, 390, 390, 394, 394, 403, 403, 411, 411, 413, 413, 419, 419, 427, 427, 456, 456, 459, 459, 467, 467, 470, 470, 482, 482, 482, 482, 488, 488, 490, 490, 505, 505, 514, 514, 522, 522, 528, 528, 606, 606, 607, 607, 621, 621, 621, 621, 629, 629, 642, 642, 720, 720, 733, 733, 778, 778, 779, 779, 780, 780, 781, 781]}, "dispersion_cm-1": {"(ζ, 0, 0)": {"ζ = 0": [0, 0, 0, 76, 81, 86, 87, 87, 89, 93, 95, 103, 106, 111, 113, 115, 126, "…", 779, 781, 790, 794, 796, 796], "ζ = 1/4*": [38, 43, 71, 74, 75, 85, 90, 90, 92, 93, 99, 103, 106, 113, 114, 116, "…", 782, 789, 791, 793, 796], "ζ = 1/2": [67, 72, 73, 77, 78, 79, 80, 81, 99, 99, 101, 102, 105, 114, 120, "…", 783, 787, 789, 790, 794]}, "(0, ζ, 0)": {"ζ = 0": [0, 0, 0, 76, 81, 82, 86, 87, 87, 95, 97, 103, 106, 113, 115, 116, 124, "…", 779, 782, 790, 794, 796], "ζ = 1/4*": [54, 57, 75, 85, 89, 92, 94, 95, 97, 105, 105, 108, 111, 112, 116, "…", 779, 781, 786, 788, 792], "ζ = 1/2": [80, 80, 84, 84, 89, 89, 97, 97, 103, 103, 106, 106, 113, 113, 118, 118, 122, 122, 123, 123, 127, 127, 131, 131, 139, 139, 145, 145, 148, 148, "…", 738, 738, 778, 778, 778, 778, 780, 780, 781, 781]}, "(0, 0, ζ)": {"ζ = 0": [0, 0, 0, 76, 81, 84, 87, 87, 93, 95, 96, 103, 106, 111, 113, 116, 124, "…", 779, 790, 794, 796, 801], "ζ = 1/4*": [23, 25, 43, 64, 68, 87, 92, 94, 95, 95, 99, 105, 107, 110, 114, "…", 779, 790, 793, 797, 800], "ζ = 1/2": [45, 45, 49, 49, 81, 81, 93, 93, 99, 99, 100, 100, 106, 106, 116, 116, 119, 119, 126, 126, 131, 131, 134, 134, 140, 140, 145, 145, 151, 151, "…", 724, 724, 778, 778, 779, 779, 791, 791, 799, 799]}}, "density_of_states": {"bin_width_cm-1": 50, "percent_of_modes": [0, 5, 11, 11, 12, 10, 9, 9, 6, 9, 4, 1, 6, 0, 2, 4, 0]}, "mean_frequency_cm-1": 336, "mean_frequency_by_element_cm-1": {"Ca": 220, "Nb": 249, "O": 407}, "debye_temperature_of_the_mean_frequency_K": 645, "widest_gap_cm-1": 54, "branch_groups": [{"branches": 168, "range_cm-1": [0, 650], "kinetic_energy_percent": {"O": 58, "Ca": 28, "Nb": 14}}, {"branches": 4, "range_cm-1": [704, 758], "kinetic_energy_percent": {"O": 88}}, {"branches": 8, "range_cm-1": [774, 801], "kinetic_energy_percent": {"O": 96}}], "zero_point_energy_meV_per_atom": 62.5, "vibrational_free_energy_meV_per_atom": {"50 K": 62, "100 K": 61, "200 K": 52, "298 K": 35, "600 K": -53, "1000 K": -227}, "vibrational_entropy_J_per_K_mol_atoms": {"50 K": 1.0, "100 K": 4.5, "200 K": 12.9, "298 K": 20.0, "600 K": 35.2, "1000 K": 47.5}, "isochoric_heat_capacity_J_per_K_mol_atoms": {"50 K": 2.6, "100 K": 8.2, "200 K": 15.9, "298 K": 19.7, "600 K": 23.3, "1000 K": 24.3}, "isochoric_specific_heat_at_298_K_J_per_g_K": 0.602, "mean_on_site_force_constant_N_per_m": {"Ca": 137, "Nb": 484, "O": 189}, "rms_displacement_along_one_axis_at_298_K_Å": {"Ca": 0.086, "Nb": 0.062, "O": 0.088}, "rms_displacement_along_one_axis_at_0_K_Å": {"Ca": 0.049, "Nb": 0.033, "O": 0.059}, "rms_displacement_by_axis_at_298_K_Å": {"Ca": {"a": 0.087, "b": 0.084, "c": 0.091}, "Nb": {"a": 0.063, "b": 0.062, "c": 0.061}, "O": {"a": 0.09, "b": 0.086, "c": 0.091}}}, "structure": {"cell": {"a": 9.82, "b": 5.522, "c": 17.049, "beta": 123.98}, "sites": [["Ca", "2a", 0, 0, 0], ["Ca", "2d", 0.5, 0, 0.5], ["Ca", "4e", 0.0449, 0.0204, 0.3917], ["Ca", "4e", 0.2865, 0.5022, 0.7705], ["Ca", "4e", 0.3776, 0.0165, 0.0738], ["Nb", "4e", 0.1768, 0.5103, 0.3371], ["Nb", "4e", 0.3301, 0.5082, 0.1621], ["O", "4e", 0.0474, 0.7005, 0.7502], ["O", "4e", 0.1244, 0.616, 0.4246], ["O", "4e", 0.1714, 0.1699, 0.5515], ["O", "4e", 0.1995, 0.7019, 0.6291], ["O", "4e", 0.2232, 0.0926, 0.7342], ["O", "4e", 0.2636, 0.2096, 0.4026], ["O", "4e", 0.3798, 0.6778, 0.3989], ["O", "4e", 0.4435, 0.6183, 0.1066], ["O", "4e", 0.479, 0.2133, 0.2175]], "relaxed_in": "r²SCAN", "starting_structure": "a calculated one from the Materials Project"}, "ground_state": {"method": "r²SCAN", "program": "dft", "energy_above_hull_meV_per_atom": 0, "magnetic_order": "none"}, "notes_on_the_results": {"notes": ["The zone's boundary is listed only where a wave doubles the cell. The softest mode there has 37% of its kinetic energy on Nb, 33% on Ca and 30% on O, and moves the atoms mostly along b."]}, "run_times": {"this_property": ["r²SCAN single point, 418 runs: from 16 s (60 atoms, 16 k-points) to 88 s (120 atoms, 2×2×2 k-mesh) on 16 vCPUs, summing to 5.4 h.", "r²SCAN DFPT permittivity and Born charges with their ground state (60 atoms, 16 k-points, further k-points of its own for the field's response): 57 s on 16 vCPUs (AMD EPYC).", "phonopy, phonon spectrum and thermal properties from given force constants (60 atoms): 27 s on 4 vCPUs (AMD EPYC).", "phonopy, phonon density of states from given force constants (60 atoms): 9 s on 4 vCPUs (AMD EPYC).", "phonopy, phonon dispersion from given force constants (60 atoms): 3 s on 4 vCPUs (AMD EPYC).", "Together these used 87 vCPU-hours."]}}